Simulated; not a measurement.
{"formula": "Sr2LaNpO6", "space_group": "P2_1/c", "property": "effective masses", "method": {"name": "r²SCAN without spin–orbit coupling or phonons, as the bare bands' conductivity masses, averaged over each edge's carriers at 300 K", "program": "The DFT code and BoltzTraP2 26.3.1"}, "notes": ["A carrier's mass is the harmonic mean over directions.", "The distance to the next band is the least at one k-point, among the states within 0.1 eV of the edge.", "The moments are held in their order, which a real crystal may have lost at 300 K. Another order, even of nearly the same energy, can halve or double a heavy mass.", "Values are capped at 50 mₑ. A heavier mass is only rough, and the interpolation's noise can make it far too light.", "In reality an actinide's 5f bands are much changed by spin–orbit coupling and by correlation, which are left out, so the figures for any edge that is made of them are only a rough guide.", "The remaining notes are on the crystal's structure and ground state.", "A partly filled 5f shell has several states in r²SCAN, and a calculation can end in one that is up to 0.1 eV per atom above the lowest, with another gap and another ranking of the magnetic orders.", "The ground state's moments on neptunium are the spins alone, without the orbital moments that spin–orbit coupling brings. The real moments on neptunium, and their order, may be quite different, or they may vanish.", "r²SCAN puts the filled 5f levels of neptunium too high and the empty ones too low, so the real gap may be much wider than r²SCAN's, as it was by 1.5 to 2 eV in our tests of three dioxides.", "With spin–orbit coupling a gap in r²SCAN is usually too narrow, so it needn't be nearer the real one than the gap without.", "r²SCAN can choose the wrong magnetic order, or give one to a crystal that really has none."], "caution": "Some of these results are doubtful; see the notes after them.", "values": {"electron_mass_mₑ": "over 50", "electron_masses_by_direction_mₑ": {"along b": "over 50", "at 19° from the normal to the bc plane": "over 50", "at 19° from c": "over 50"}, "electron_density_of_states_mass_mₑ": 28, "effective_density_of_conduction_states_at_300_K_per_cm3": 3.7e+21, "distance_to_the_next_conduction_band_of_its_spin_eV": 0.0, "hole_mass_mₑ": 26, "hole_masses_by_direction_mₑ": {"at 20° from the normal to the bc plane": 16, "along b": 20, "along [10−1]": "over 50"}, "hole_density_of_states_mass_mₑ": 12, "effective_density_of_valence_states_at_300_K_per_cm3": 1e+21, "distance_to_the_next_valence_band_of_its_spin_eV": 0.0}, "structure": {"cell": {"a": 6.038, "b": 6.221, "c": 10.522, "beta": 124.76}, "sites": [["Sr", "4e", 0.2587, 0.0488, 0.7467], ["La", "2a", 0, 0, 0], ["Np", "2d", 0.5, 0, 0.5], ["O", "4e", 0.1504, 0.0545, 0.2654], ["O", "4e", 0.2634, 0.6811, 0.0518], ["O", "4e", 0.3846, 0.2153, 0.0682]], "relaxed_in": "r²SCAN", "starting_structure": "a calculated one from the Alexandria database"}, "ground_state": {"method": "r²SCAN", "program": "dft", "energy_above_hull_meV_per_atom": 20, "magnetic_order": "antiferromagnetic", "kind_of_order_is_decided_in_this_method": false}, "notes_on_the_results": {"notes": ["Electrons: 69 mₑ along b, 82 at 19° from the normal to the bc plane and 770 at 19° from c, with a harmonic mean of 110. Their density-of-states mass, with all bands and valleys, is 27.7 mₑ. Two bands of one spin meet at the edge, to within 5 meV.", "Holes: 15.6 mₑ at 20° from the normal to the bc plane, 19.6 along b and 610 along [10−1], with a harmonic mean of 25.7. Their density-of-states mass, with all bands and valleys, is 11.9 mₑ. At the edge's own wavevector, the next band of its spin lies 0.09 eV lower. Among the states within 0.1 eV of the edge, that vertical distance falls to zero.", "The gap of these bands, 1.17 eV, is well under HSE06's, 3.22, so their edges may be other states than the real ones, or have other shapes.", "The magnetic cell is twice as large as the crystal's primitive cell. That folds the bands, so the next band can be the same one, brought from another wavevector.", "A check of the slopes at some points suggests that the interpolation makes the holes about 9% too heavy.", "The remaining notes are on the crystal's structure and ground state.", "The magnetic order is undecided, since the lowest states are too close to rank with confidence.", "The gap depends on the order: in r²SCAN and on the same k-points, another state, with a net moment of 2.0 μB per formula unit, has a gap that is 0.10 eV narrower.", "The ground state's band edges weren't searched for again with spin–orbit coupling, so its gap with that may be too wide."], "on_the_method": {"known_error": "We have no test on magnets or on bands as narrow as its electrons' and holes', whose masses depend strongly on the functional, and whose real carriers often hop as small polarons."}}, "run_times": {"this_property": ["r²SCAN single point with band energies, 4 runs (40 atoms, 54 k-points, spin-polarised): from 2.9 min (bands at 33 k-points) to 13 min (bands at 320 k-points) on 16 vCPUs (Intel Xeon), summing to 29 min.", "BoltzTraP2, band interpolation and Boltzmann transport (40 atoms, 22 bands, 67 irreducible k-points): 6 s on 4 vCPUs (AMD EPYC).", "Together these used 7.8 vCPU-hours."]}}